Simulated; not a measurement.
{"formula": "Pt2Al3", "space_group": "P-3m1", "property": "relaxed structure and ground state", "method": {"name": "vdW-DF3-opt2", "program": "VASP 6.6.1", "in_general": "The crystal is relaxed with density functional theory in VASP, a plane-wave PAW code, using vdW-DF3-opt2, a nonlocal van der Waals functional, with spin. DFT starts from a learned potential's guess (PET-MAD or PET-OMat) where that lies near the starting structure, and from the starting structure too where the guess goes far. A few collinear magnetic orders are tried wherever a moment survives, and the relaxation keeps the starting symmetry unless such an order lowers it. All this is at 0 K, for perfectly ordered crystals, without zero-point energy, spin–orbit coupling or a Hubbard U. VASP gives the energies, forces and stresses, and our own optimiser moves the atoms and the cell, with the stress corrected for the finite cutoff."}, "structure": {"cell": {"a": 4.213, "c": 5.226}, "sites": [["Pt", "2d", "1/3", "2/3", 0.1682], ["Al", "1a", 0, 0, 0], ["Al", "2d", "1/3", "2/3", 0.6471]], "relaxed_in": "vdW-DF3-opt2", "starting_structure": "a calculated one from the Materials Project", "before_relaxation": {"space_group": "P-3m1", "cell": {"a": 4.207, "c": 5.189}, "sites": [["Pt", "2d", "1/3", "2/3", 0.1661], ["Al", "1a", 0, 0, 0], ["Al", "2d", "1/3", "2/3", 0.6468]]}}, "values": {"volume_Å3_per_atom": 16.06, "density_g_per_cm3": 9.74, "formation_energy_eV_per_atom": -0.996, "band_gap_eV": 0.0, "magnetic_order": "none"}, "notes_on_the_results": {"notes": ["Relaxed Pt₂Al₃: space group P-3m1, 5 atoms in the primitive cell, 16.06 Å³ per atom, 9.74 g/cm³", "Neighbours: Pt has 8 Al at 2.50 to 2.72 Å and 3 Pt at 3.00 Å. Al1 has 6 Pt at 2.59 Å and 6 Al at 3.05 Å. Al2 has 5 Pt (1 at 2.50, 3 at 2.62 and 1 at 2.72 Å) and 6 Al (3 at 2.88 and 3 at 3.05 Å).", "Formation energy: −0.996 eV per atom, from fcc Pt (space group Fm-3m) and fcc Al (space group Fm-3m).", "Magnetism: no moments. No lower state came from starting with parallel spins.", "Band gap (vdW-DF3-opt2): none, so it is a metal. The density of states at the Fermi level, averaged over about 0.1 eV, is 0.18 per eV per atom."]}, "run_times": {"this_calculation": ["VASP, vdW-DF3-opt2 single point, 4 runs (5 atoms): from 19 s (288 k-points, light settings) to 46 s (800 k-points) on 16 vCPUs, summing to 2.1 min.", "The learned potential PET-OMat, finite-difference Hessian to precondition DFT's relaxation (5 atoms): 11 s on 4 vCPUs (AMD EPYC).", "VASP, vdW-DF3-opt2 relaxation (5 atoms, 288 k-points, 3 steps): 62 s on 16 vCPUs (Intel Xeon).", "VASP, vdW-DF3-opt2 single point with band energies (5 atoms, 800 k-points, bands at 208 k-points): 74 s on 16 vCPUs (AMD EPYC).", "Together these used 71 vCPU-minutes."]}}